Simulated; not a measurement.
{"material": "TiRu on Si(110)", "family": "metallic compounds on silicon and germanium", "design": {"semiconductor": "Si", "face": "(110)", "contact": "TiRu"}, "name": "TiRu on Si(110)", "semiconductor": "Si", "semiconductor_face": "(110)", "contact": "TiRu", "contact_structure": "relaxed from COD 1537946", "contact_space_group": "Pm-3m", "spin": "none, so any magnetic order is left out", "terminating_element": null, "segregated_element": null, "method": "Periodic cells of alternating semiconductor and contact, each with two interfaces and its own orientation of the contact, which takes the strain. The learned potential PET-MAD chose each cell's endings and arrangement. Our DFT code then relaxed all but the semiconductor's middle in r²SCAN (PAW, 480 eV). A barrier joins r²SCAN's Fermi level to the bulk's HSE06 band edges through the electrostatic potential in that middle, with spin–orbit coupling in the valence edge. It and the interface energy are means of the cell's two interfaces. The interface energy is against the bulk semiconductor and the strained contact, whose strain energy is the learned potential's, at the chemical potentials given, which are in the middle of any range that is left free, and against the pure element for any added atoms. That with no reservoir has each cell at the potentials that favour it least, of those that the two crystals allow. A relaxation has settled once its forces are under 0.12 eV/Å and the next step promises under 0.03 eV, or once they are under 0.35 eV/Å and two steps have gained under 0.03 eV.", "check_against_measurements": {"summary": "This method failed its comparison with measurements on such contacts. Against published barriers of 12 compound contacts on Si and Ge, half of them sputtered nitrides and most with one reading, it was 0.30 eV off (root mean square). The difference between two contacts was 0.36 eV off, which is worse than the 0.26 eV of predicting none, and had the right sign in only 7 of 18 pairs that differ by 0.2 eV or more. Three of the nitrides, including the worst miss, had an amorphous layer at the interface, which the calculation lacks, but it fails without them too. SiGe and interface energies are unchecked. So these values are this method's, and aren't known to be a real contact's.", "properties": {}}, "notes": ["every interface is clean and at 0 K; the search lets the outer 3 to 4 Å of each crystal mix, which for a reactive metal can take up most or all of the contact, as that may be only 11 Å thick", "the search is short and can miss the lowest arrangement, and the barriers have no image lowering or band bending", "the k-mesh is shifted to leave out the zone's centre, so states at a band's very edge aren't sampled; a negative barrier means that the Fermi level lies in the band, and its size is rough", "VASP supplied the band edges' small steps from the k-mesh to the true extrema, and the spin–orbit shift"], "caution": "Some of these results are doubtful; see the notes after them.", "electron_barrier_eV": 0.5, "hole_barrier_eV": 0.62, "hse06_band_gap_eV": 1.12, "interface_energy_J_per_m2": 0.66, "interface_energy_with_no_reservoir_J_per_m2": 1.03, "values_are": "means over the cells", "cells_without_a_result": 0, "barrier_standard_error_eV": 0.07, "barrier_standard_error_is": "from the 0.14 eV by which such a contact's cells usually scatter", "chemical_potentials_against_the_elements_eV": {"Si": 0.0, "Ti": -0.85, "Ru": -0.85}, "cells": [{"contact_face": "(100)", "contact_strains_percent": [2.4, -3.4], "area_angstrom2": 83.7, "formula": "Ru45Si112Ti38", "electron_barrier_eV": 0.64, "hole_barrier_eV": 0.48, "interface_energy_J_per_m2": 0.35, "k_mesh": [4, 4, 1], "largest_force_eV_per_angstrom": 0.112, "relaxation_settled": true, "thickest_mixed_layer_angstrom": 0.4, "contact_atoms": 83, "contact_atoms_over_3.6_angstrom_from_the_semiconductors": 47, "structure_from_the_learned_potential": {"lattice_angstrom": [[7.693, 5.44, 0.0], [-7.693, 5.44, 0.0], [-0.659, 4.521, 40.575]], "species": ["Ru", "Ru", "Ru", "Ru", "Ru", "Ru", "Ru", "Ru", "Ru", "Ti", "Ti", "Ti", "Ti", "Ti", "Ti", "Ti", "Ti", "Ti", "Ru", "Ru", "Ru", "Ru", "Ru", "Ru", "Ru", "Ru", "Ru", "Si", "Si", "Si", "Si", "Si", "Si", "Si", "Si", "Ti", "Si", "Si", "Si", "Si", "Si", "Si", "Si", "Si", "Si", "Si", "Si", "Si", "Si", "Si", "Si", "Si", "Si", "Si", "Si", "Si", "Si", "Si", "Si", "Si", "Si", "Si", "Si", "Si", "Si", "Si", "Si", "Si", "Si", "Si", "Si", "Si", "Si", "Si", "Si", "Si", "Si", "Si", "Si", "Si", "Si", "Si", "Si", "Si", "Si", "Si", "Si", "Si", "Si", "Si", "Si", "Si", "Si", "Si", "Si", "Si", "Si", "Si", "Si", "Si", "Si", "Si", "Si", "Si", "Si", "Si", "Si", "Si", "Si", "Si", "Si", "Si", "Si", "Si", "Si", "Si", "Si", "Si", "Si", "Si", "Si", "Si", "Si", "Si", "Si", "Si", "Si", "Si", "Si", "Si", "Si", "Si", "Ti", "Si", "Si", "Si", "Si", "Si", "Si", "Si", "Si", "Ru", "Ru", "Ru", "Ru", "Ru", "Ru", "Ru", "Ru", "Ru", "Ti", "Ti", "Ti", "Ti", "Ti", "Ti", "Ti", "Ti", "Ti", "Ru", "Ru", "Ru", "Ru", "Ru", "Ru", "Ru", "Ru", "Ru", "Ti", "Ti", "Ti", "Ti", "Ti", "Ti", "Ti", "Ti", "Ti", "Ru", "Ru", "Ru", "Ru", "Ru", "Ru", "Ru", "Ru", "Ru", "Ti", "Ti", "Ti", "Ti", "Ti", "Ti", "Ti", "Ti", "Ti"], "cartesian_positions_angstrom": [[-1.392, 5.522, -16.246], [-0.526, 1.287, -16.245], [2.888, 6.124, -16.238], [1.183, 3.707, -16.236], [-3.101, 3.102, -16.236], [-3.95, 7.335, -16.227], [-5.661, 4.913, -16.226], [0.321, 7.938, -16.223], [5.455, 4.31, -16.223], [5.026, 6.426, -14.738], [0.747, 5.823, -14.738], [-0.961, 3.405, -14.725], [-0.091, 10.048, -14.707], [-3.544, 5.226, -14.709], [1.623, 1.582, -14.707], [-1.829, 7.64, -14.708], [2.448, 8.242, -14.699], [3.326, 4.006, -14.699], [-1.447, 5.506, -13.182], [-0.474, 1.304, -13.179], [2.887, 6.125, -13.15], [1.206, 3.714, -13.139], [-3.126, 3.097, -13.137], [0.29, 7.905, -13.103], [5.485, 4.343, -13.103], [-3.946, 7.365, -13.096], [-5.664, 4.883, -13.093], [0.641, 5.706, -11.94], [5.13, 6.544, -11.941], [1.596, 1.703, -11.85], [-3.512, 5.114, -11.851], [-1.832, 7.661, -11.826], [-0.084, 10.03, -11.825], [3.394, 4.115, -11.784], [2.382, 8.137, -11.785], [-0.962, 3.399, -11.527], [2.063, 6.97, -9.621], [3.724, 5.291, -9.625], [5.73, 6.627, -9.611], [0.058, 5.639, -9.608], [-5.828, 6.698, -9.561], [-3.772, 5.556, -9.56], [-1.885, 6.946, -9.553], [-0.025, 10.752, -9.553], [-1.932, 2.719, -7.784], [0.02, 4.092, -7.788], [1.903, 2.703, -7.711], [-3.813, 4.109, -7.71], [1.97, 8.197, -7.643], [3.813, 4.058, -7.647], [-1.925, 8.209, -7.618], [0.014, 9.484, -7.62], [1.927, 6.792, -5.764], [-1.92, 6.789, -5.754], [-1.915, 1.38, -5.803], [1.923, 1.363, -5.771], [-3.838, 5.443, -5.768], [0.004, 0.016, -5.752], [-0.002, 5.424, -5.802], [3.848, 5.452, -5.761], [-3.846, 4.08, -3.846], [0.0, 9.519, -3.846], [0.0, 4.08, -3.846], [3.846, 4.08, -3.846], [-1.923, 8.159, -3.846], [1.923, 2.72, -3.846], [1.923, 8.159, -3.846], [-1.923, 2.72, -3.846], [-1.923, 6.8, -1.923], [1.923, 1.36, -1.923], [1.923, 6.8, -1.923], [-1.923, 1.36, -1.923], [-7.693, 5.44, -1.923], [3.846, 5.44, -1.923], [-3.846, 5.44, -1.923], [0.0, 5.44, -1.923], [0.0, 9.519, 0.0], [3.846, 4.08, 0.0], [-3.846, 4.08, 0.0], [0.0, 4.08, 0.0], [1.923, 2.72, 0.0], [-1.923, 2.72, 0.0], [-1.923, 8.159, 0.0], [1.923, 8.159, 0.0], [1.923, 1.36, 1.923], [-1.923, 1.36, 1.923], [-1.923, 6.8, 1.923], [1.923, 6.8, 1.923], [3.846, 5.44, 1.923], [0.0, 5.44, 1.923], [-7.693, 5.44, 1.923], [-3.846, 5.44, 1.923], [3.846, 4.08, 3.846], [0.0, 4.08, 3.846], [0.0, 9.519, 3.846], [-3.846, 4.08, 3.846], [-1.923, 2.72, 3.846], [1.923, 8.159, 3.846], [1.923, 2.72, 3.846], [-1.923, 8.159, 3.846], [-1.919, 1.359, 5.766], [1.919, 6.798, 5.787], [1.918, 1.359, 5.76], [-1.93, 6.792, 5.77], [-0.004, 5.434, 5.79], [-3.857, 5.435, 5.769], [3.846, 5.442, 5.773], [0.0, -0.004, 5.762], [-0.007, 9.503, 7.672], [1.918, 2.725, 7.673], [-3.854, 4.063, 7.684], [-1.931, 2.725, 7.685], [3.837, 4.073, 7.69], [-1.924, 8.154, 7.691], [-0.0, 4.088, 7.736], [1.91, 8.139, 7.734], [-0.02, 0.038, 9.539], [-5.77, 6.747, 9.539], [-3.813, 5.462, 9.565], [5.716, 6.762, 9.566], [-1.905, 6.817, 9.633], [3.809, 5.407, 9.633], [-0.024, 5.426, 9.717], [1.928, 6.798, 9.713], [0.024, 9.646, 11.47], [1.882, 2.573, 11.472], [3.77, 3.96, 11.48], [-1.866, 8.263, 11.481], [1.964, 8.338, 11.531], [-3.724, 4.23, 11.542], [-0.06, 3.879, 11.53], [-2.066, 2.55, 11.545], [0.951, 6.113, 13.451], [-3.406, 5.401, 13.704], [5.303, 6.819, 13.705], [0.074, 10.365, 13.744], [1.823, 1.855, 13.745], [3.502, 4.406, 13.769], [-1.605, 7.818, 13.77], [-0.654, 3.814, 13.86], [2.552, 8.415, 13.862], [-3.757, 7.59, 15.023], [5.654, 4.63, 15.023], [-0.301, 1.61, 15.03], [-5.495, 5.173, 15.031], [-1.218, 5.802, 15.064], [3.113, 6.421, 15.064], [-2.898, 3.391, 15.076], [1.433, 4.008, 15.104], [0.462, 8.213, 15.105], [5.232, 6.713, 16.618], [-3.338, 5.508, 16.617], [0.079, 10.346, 16.626], [3.53, 4.289, 16.627], [1.816, 1.876, 16.627], [-1.636, 7.932, 16.628], [0.946, 6.11, 16.643], [2.654, 8.529, 16.658], [-0.759, 3.692, 16.657], [-0.332, 1.577, 18.147], [-5.466, 5.205, 18.147], [-3.755, 7.62, 18.15], [5.649, 4.602, 18.15], [-1.194, 5.808, 18.159], [3.09, 6.413, 18.159], [-2.899, 3.39, 18.162], [1.38, 3.994, 18.168], [0.514, 8.228, 18.168], [3.51, 4.299, 19.711], [5.22, 6.717, 19.709], [-0.762, 3.695, 19.716], [-1.617, 7.924, 19.71], [0.092, 10.341, 19.709], [1.801, 1.882, 19.711], [0.947, 6.112, 19.716], [2.655, 8.528, 19.716], [-3.326, 5.506, 19.707], [1.375, 3.995, 21.253], [3.085, 6.413, 21.25], [-2.9, 3.391, 21.252], [-3.755, 7.622, 21.247], [5.648, 4.6, 21.244], [-0.335, 1.578, 21.249], [-1.19, 5.808, 21.246], [0.519, 8.227, 21.251], [-5.464, 5.204, 21.245], [3.512, 4.299, 22.782], [5.221, 6.716, 22.783], [-0.764, 3.696, 22.785], [-1.618, 7.926, 22.777], [0.091, 10.343, 22.777], [1.802, 1.88, 22.785], [0.945, 6.114, 22.784], [2.655, 8.532, 22.786], [-3.326, 5.509, 22.777]]}, "structure_relaxed_in_r2scan": {"lattice_angstrom": [[7.693, 5.44, 0.0], [-7.693, 5.44, 0.0], [-0.66, 4.522, 40.575]], "species": ["Ru", "Ru", "Ru", "Ru", "Ru", "Ru", "Ru", "Ru", "Ru", "Ti", "Ti", "Ti", "Ti", "Ti", "Ti", "Ti", "Ti", "Ti", "Ru", "Ru", "Ru", "Ru", "Ru", "Ru", "Ru", "Ru", "Ru", "Si", "Si", "Si", "Si", "Si", "Si", "Si", "Si", "Ti", "Si", "Si", "Si", "Si", "Si", "Si", "Si", "Si", "Si", "Si", "Si", "Si", "Si", "Si", "Si", "Si", "Si", "Si", "Si", "Si", "Si", "Si", "Si", "Si", "Si", "Si", "Si", "Si", "Si", "Si", "Si", "Si", "Si", "Si", "Si", "Si", "Si", "Si", "Si", "Si", "Si", "Si", "Si", "Si", "Si", "Si", "Si", "Si", "Si", "Si", "Si", "Si", "Si", "Si", "Si", "Si", "Si", "Si", "Si", "Si", "Si", "Si", "Si", "Si", "Si", "Si", "Si", "Si", "Si", "Si", "Si", "Si", "Si", "Si", "Si", "Si", "Si", "Si", "Si", "Si", "Si", "Si", "Si", "Si", "Si", "Si", "Si", "Si", "Si", "Si", "Si", "Si", "Si", "Si", "Si", "Si", "Ti", "Si", "Si", "Si", "Si", "Si", "Si", "Si", "Si", "Ru", "Ru", "Ru", "Ru", "Ru", "Ru", "Ru", "Ru", "Ru", "Ti", "Ti", "Ti", "Ti", "Ti", "Ti", "Ti", "Ti", "Ti", "Ru", "Ru", "Ru", "Ru", "Ru", "Ru", "Ru", "Ru", "Ru", "Ti", "Ti", "Ti", "Ti", "Ti", "Ti", "Ti", "Ti", "Ti", "Ru", "Ru", "Ru", "Ru", "Ru", "Ru", "Ru", "Ru", "Ru", "Ti", "Ti", "Ti", "Ti", "Ti", "Ti", "Ti", "Ti", "Ti"], "cartesian_positions_angstrom": [[-1.391, 5.523, -16.252], [-0.525, 1.281, -16.252], [2.888, 6.122, -16.247], [1.186, 3.702, -16.243], [-3.102, 3.101, -16.245], [-3.948, 7.33, -16.248], [-5.66, 4.912, -16.247], [0.322, 7.938, -16.246], [5.456, 4.305, -16.246], [5.028, 6.423, -14.753], [0.748, 5.82, -14.752], [-0.958, 3.401, -14.762], [-0.094, 10.05, -14.729], [-3.544, 5.224, -14.731], [1.628, 1.579, -14.73], [-1.822, 7.633, -14.729], [2.45, 8.236, -14.717], [3.327, 4.006, -14.717], [-1.433, 5.498, -13.162], [-0.484, 1.305, -13.161], [2.888, 6.121, -13.109], [1.194, 3.713, -13.131], [-3.111, 3.09, -13.132], [0.296, 7.905, -13.083], [5.48, 4.338, -13.082], [-3.948, 7.361, -13.076], [-5.661, 4.881, -13.075], [0.665, 5.722, -11.939], [5.109, 6.519, -11.941], [1.59, 1.699, -11.841], [-3.505, 5.104, -11.841], [-1.832, 7.665, -11.814], [-0.084, 10.016, -11.814], [3.373, 4.069, -11.766], [2.402, 8.174, -11.767], [-0.959, 3.398, -11.5], [2.08, 6.992, -9.637], [3.698, 5.254, -9.638], [5.712, 6.616, -9.605], [0.068, 5.631, -9.604], [-5.834, 6.691, -9.556], [-3.772, 5.55, -9.556], [-1.879, 6.948, -9.555], [-0.037, 10.735, -9.555], [-1.941, 2.716, -7.773], [0.022, 4.086, -7.775], [1.9, 2.697, -7.706], [-3.818, 4.108, -7.703], [1.967, 8.191, -7.639], [3.809, 4.053, -7.64], [-1.928, 8.207, -7.616], [0.011, 9.477, -7.615], [1.926, 6.791, -5.759], [-1.923, 6.789, -5.754], [-1.915, 1.376, -5.798], [1.92, 1.359, -5.767], [-3.838, 5.444, -5.766], [0.005, 0.014, -5.753], [-0.006, 5.425, -5.799], [3.846, 5.45, -5.758], [-3.846, 4.08, -3.846], [0.0, 9.519, -3.846], [0.0, 4.08, -3.846], [3.846, 4.08, -3.846], [-1.923, 8.159, -3.846], [1.923, 2.72, -3.846], [1.923, 8.159, -3.846], [-1.923, 2.72, -3.846], [-1.923, 6.8, -1.923], [1.923, 1.36, -1.923], [1.923, 6.8, -1.923], [-1.923, 1.36, -1.923], [-7.693, 5.44, -1.923], [3.846, 5.44, -1.923], [-3.846, 5.44, -1.923], [0.0, 5.44, -1.923], [0.0, 9.519, 0.0], [3.846, 4.08, 0.0], [-3.846, 4.08, 0.0], [0.0, 4.08, 0.0], [1.923, 2.72, 0.0], [-1.923, 2.72, 0.0], [-1.923, 8.159, 0.0], [1.923, 8.159, 0.0], [1.923, 1.36, 1.923], [-1.923, 1.36, 1.923], [-1.923, 6.8, 1.923], [1.923, 6.8, 1.923], [3.846, 5.44, 1.923], [0.0, 5.44, 1.923], [-7.693, 5.44, 1.923], [-3.846, 5.44, 1.923], [3.846, 4.08, 3.846], [0.0, 4.08, 3.846], [0.0, 9.519, 3.846], [-3.846, 4.08, 3.846], [-1.923, 2.72, 3.846], [1.923, 8.159, 3.846], [1.923, 2.72, 3.846], [-1.923, 8.159, 3.846], [-1.919, 1.359, 5.764], [1.919, 6.799, 5.787], [1.917, 1.358, 5.759], [-1.932, 6.792, 5.771], [-0.004, 5.436, 5.789], [-3.858, 5.436, 5.766], [3.848, 5.443, 5.773], [0.001, -0.002, 5.761], [-0.01, 9.507, 7.672], [1.921, 2.724, 7.673], [-3.852, 4.067, 7.68], [-1.932, 2.724, 7.68], [3.834, 4.072, 7.688], [-1.923, 8.158, 7.689], [0.002, 4.085, 7.732], [1.908, 8.145, 7.733], [-0.018, 0.04, 9.537], [-5.77, 6.748, 9.536], [-3.812, 5.464, 9.56], [5.719, 6.764, 9.561], [-1.905, 6.821, 9.628], [3.811, 5.407, 9.628], [-0.028, 5.429, 9.702], [1.935, 6.799, 9.704], [0.031, 9.66, 11.478], [1.871, 2.567, 11.476], [3.766, 3.964, 11.48], [-1.864, 8.264, 11.479], [1.98, 8.346, 11.528], [-3.702, 4.265, 11.559], [-0.076, 3.884, 11.527], [-2.088, 2.524, 11.559], [0.948, 6.111, 13.424], [-3.382, 5.445, 13.69], [5.279, 6.781, 13.689], [0.075, 10.376, 13.738], [1.821, 1.85, 13.737], [3.496, 4.409, 13.765], [-1.599, 7.816, 13.765], [-0.677, 3.79, 13.863], [2.573, 8.434, 13.864], [-3.756, 7.593, 14.997], [5.651, 4.632, 14.996], [-0.307, 1.609, 15.004], [-5.49, 5.176, 15.003], [-1.204, 5.801, 15.053], [3.1, 6.423, 15.053], [-2.899, 3.393, 15.032], [1.422, 4.016, 15.083], [0.474, 8.209, 15.083], [5.232, 6.716, 16.641], [-3.337, 5.507, 16.642], [0.084, 10.343, 16.653], [3.533, 4.289, 16.655], [1.812, 1.88, 16.653], [-1.638, 7.934, 16.654], [0.947, 6.112, 16.687], [2.654, 8.53, 16.677], [-0.759, 3.694, 16.677], [-0.332, 1.576, 18.168], [-5.466, 5.208, 18.167], [-3.755, 7.623, 18.17], [5.649, 4.601, 18.169], [-1.196, 5.812, 18.166], [3.09, 6.412, 18.167], [-2.899, 3.392, 18.169], [1.381, 3.991, 18.174], [0.514, 8.232, 18.174], [3.511, 4.3, 19.722], [5.222, 6.717, 19.717], [-0.762, 3.694, 19.723], [-1.618, 7.924, 19.72], [0.092, 10.342, 19.721], [1.801, 1.88, 19.722], [0.947, 6.111, 19.728], [2.656, 8.529, 19.724], [-3.328, 5.506, 19.717], [1.374, 3.996, 21.251], [3.084, 6.414, 21.249], [-2.9, 3.392, 21.249], [-3.755, 7.622, 21.249], [5.648, 4.601, 21.247], [-0.336, 1.578, 21.249], [-1.19, 5.81, 21.247], [0.519, 8.227, 21.251], [-5.464, 5.205, 21.248], [3.511, 4.297, 22.777], [5.22, 6.716, 22.776], [-0.763, 3.694, 22.777], [-1.618, 7.925, 22.771], [0.091, 10.342, 22.776], [1.8, 1.879, 22.782], [0.946, 6.112, 22.778], [2.657, 8.53, 22.782], [-3.328, 5.507, 22.774]]}}, {"contact_face": "(110)", "contact_strains_percent": [2.4, 2.4], "area_angstrom2": 41.8, "formula": "Ru23Si56Ti21", "electron_barrier_eV": 0.57, "hole_barrier_eV": 0.55, "interface_energy_J_per_m2": 0.54, "rough_electron_barriers_at_the_semiconductors_upper_and_lower_faces_from_the_field_in_its_middle_eV": [0.47, 0.67], "k_mesh": [6, 4, 1], "largest_force_eV_per_angstrom": 0.115, "relaxation_settled": true, "thickest_mixed_layer_angstrom": 2.3, "contact_atoms": 44, "contact_atoms_over_3.6_angstrom_from_the_semiconductors": 22, "structure_from_the_learned_potential": {"lattice_angstrom": [[0.0, 5.44, 0.0], [-7.693, 0.0, 0.0], [3.158, 1.125, 41.896]], "species": ["Ti", "Ti", "Ti", "Ru", "Ru", "Ru", "Si", "Ti", "Ru", "Ru", "Ru", "Ti", "Si", "Si", "Si", "Ru", "Ru", "Si", "Si", "Si", "Si", "Si", "Si", "Si", "Si", "Si", "Si", "Si", "Si", "Si", "Si", "Si", "Si", "Si", "Si", "Si", "Si", "Si", "Si", "Si", "Si", "Si", "Si", "Si", "Si", "Si", "Si", "Si", "Si", "Si", "Si", "Si", "Si", "Si", "Si", "Si", "Si", "Si", "Si", "Si", "Si", "Si", "Si", "Si", "Si", "Ti", "Ti", "Si", "Si", "Si", "Ti", "Ti", "Ru", "Ru", "Ru", "Si", "Ru", "Ru", "Ru", "Ti", "Ti", "Ti", "Ti", "Ti", "Ti", "Ru", "Ru", "Ru", "Ti", "Ti", "Ti", "Ru", "Ru", "Ru", "Ti", "Ti", "Ti", "Ru", "Ru", "Ru"], "cartesian_positions_angstrom": [[-0.926, 0.683, -15.657], [-6.02, 2.454, -15.624], [-3.494, 4.299, -15.605], [-0.945, 3.37, -15.621], [-6.031, 5.194, -15.612], [-3.512, 1.558, -15.586], [-4.795, 0.641, -13.55], [-7.338, 4.29, -13.529], [-7.236, 1.622, -13.531], [-2.204, 5.188, -13.498], [-4.746, 3.428, -13.424], [-2.304, 2.39, -13.369], [-0.808, 0.656, -11.761], [-3.321, 4.164, -11.576], [-6.186, 2.745, -11.519], [-6.206, 5.172, -11.521], [-0.994, 3.294, -11.49], [-1.808, 1.617, -9.724], [-3.771, 0.117, -9.694], [-5.775, 1.36, -9.64], [-0.037, 5.301, -9.572], [-3.829, 4.134, -7.765], [-5.75, 2.726, -7.713], [-1.929, 2.735, -7.661], [-0.001, 4.037, -7.62], [-5.751, 1.369, -5.777], [-1.934, 1.347, -5.764], [-3.849, -0.014, -5.783], [0.01, 0.02, -5.755], [-3.846, 4.08, -3.846], [0.0, 4.08, -3.846], [-1.923, 2.72, -3.846], [-5.77, 2.72, -3.846], [-1.923, 1.36, -1.923], [-5.77, 1.36, -1.923], [0.0, 0.0, -1.923], [-3.846, 0.0, -1.923], [0.0, 4.08, 0.0], [-3.846, 4.08, 0.0], [-5.77, 2.72, 0.0], [-1.923, 2.72, 0.0], [-5.77, 1.36, 1.923], [-1.923, 1.36, 1.923], [-3.846, 0.0, 1.923], [0.0, 0.0, 1.923], [-3.846, 4.08, 3.846], [0.0, 4.08, 3.846], [-1.923, 2.72, 3.846], [-5.77, 2.72, 3.846], [-1.928, 1.351, 5.751], [-5.77, 1.357, 5.776], [0.001, 0.0, 5.773], [-3.855, -0.006, 5.78], [-1.93, 2.727, 7.65], [-7.686, 4.065, 7.694], [-3.866, 4.07, 7.712], [-5.776, 2.698, 7.719], [-1.92, 1.318, 9.514], [-7.689, -0.004, 9.619], [-3.86, 0.021, 9.632], [-5.772, 1.376, 9.684], [-1.989, 2.635, 11.413], [-0.049, 4.086, 11.534], [-3.808, 4.137, 11.573], [-5.765, 2.739, 11.635], [-2.749, 1.029, 13.388], [-0.432, 2.52, 13.511], [-0.269, 5.272, 13.667], [-5.394, 1.733, 13.776], [-2.922, 3.714, 13.79], [-4.187, 5.431, 15.522], [-6.681, 3.622, 15.536], [-6.767, 0.885, 15.577], [-1.58, 4.521, 15.602], [-4.127, 2.7, 15.624], [-1.639, 1.739, 15.74], [-0.328, 2.686, 17.674], [-2.886, 0.877, 17.696], [-5.45, 4.508, 17.692], [-0.328, 5.418, 17.713], [-2.877, 3.594, 17.724], [-5.458, 1.783, 17.734], [-6.739, 3.599, 19.856], [-4.176, 5.408, 19.866], [-1.606, 1.782, 19.87], [-6.74, 0.881, 19.85], [-4.168, 2.687, 19.852], [-1.608, 4.503, 19.845], [-5.459, 1.786, 21.995], [-2.89, 3.597, 21.994], [-0.326, 5.41, 21.995], [-5.457, 4.505, 21.997], [-2.889, 0.874, 21.995], [-0.33, 2.691, 21.994], [-4.175, 5.404, 24.13], [-1.606, 1.783, 24.124], [-6.746, 3.606, 24.134], [-4.17, 2.687, 24.135], [-1.608, 4.501, 24.146], [-6.746, 0.884, 24.145]]}, "structure_relaxed_in_r2scan": {"lattice_angstrom": [[0.0, 5.44, 0.0], [-7.693, 0.0, 0.0], [3.162, 1.145, 41.811]], "species": ["Ti", "Ti", "Ti", "Ru", "Ru", "Ru", "Si", "Ti", "Ru", "Ru", "Ru", "Ti", "Si", "Si", "Si", "Ru", "Ru", "Si", "Si", "Si", "Si", "Si", "Si", "Si", "Si", "Si", "Si", "Si", "Si", "Si", "Si", "Si", "Si", "Si", "Si", "Si", "Si", "Si", "Si", "Si", "Si", "Si", "Si", "Si", "Si", "Si", "Si", "Si", "Si", "Si", "Si", "Si", "Si", "Si", "Si", "Si", "Si", "Si", "Si", "Si", "Si", "Si", "Si", "Si", "Si", "Ti", "Ti", "Si", "Si", "Si", "Ti", "Ti", "Ru", "Ru", "Ru", "Si", "Ru", "Ru", "Ru", "Ti", "Ti", "Ti", "Ti", "Ti", "Ti", "Ru", "Ru", "Ru", "Ti", "Ti", "Ti", "Ru", "Ru", "Ru", "Ti", "Ti", "Ti", "Ru", "Ru", "Ru"], "cartesian_positions_angstrom": [[-0.935, 0.657, -15.638], [-6.031, 2.442, -15.606], [-3.513, 4.278, -15.585], [-0.951, 3.342, -15.598], [-6.054, 5.182, -15.6], [-3.516, 1.538, -15.581], [-4.799, 0.643, -13.519], [-7.351, 4.251, -13.522], [-7.232, 1.586, -13.524], [-2.222, 5.181, -13.497], [-4.751, 3.412, -13.434], [-2.338, 2.34, -13.342], [-0.823, 0.608, -11.769], [-3.338, 4.16, -11.573], [-6.216, 2.745, -11.525], [-6.163, 5.161, -11.525], [-1.051, 3.233, -11.48], [-1.763, 1.614, -9.719], [-3.751, 0.132, -9.697], [-5.758, 1.394, -9.655], [-0.015, 5.329, -9.59], [-3.825, 4.147, -7.773], [-5.742, 2.738, -7.716], [-1.928, 2.742, -7.667], [0.003, 4.047, -7.648], [-5.749, 1.376, -5.782], [-1.938, 1.354, -5.768], [-3.85, -0.013, -5.784], [0.012, 0.02, -5.768], [-3.846, 4.08, -3.846], [0.0, 4.08, -3.846], [-1.923, 2.72, -3.846], [-5.77, 2.72, -3.846], [-1.923, 1.36, -1.923], [-5.77, 1.36, -1.923], [0.0, 0.0, -1.923], [-3.846, 0.0, -1.923], [0.0, 4.08, 0.0], [-3.846, 4.08, 0.0], [-5.77, 2.72, 0.0], [-1.923, 2.72, 0.0], [-5.77, 1.36, 1.923], [-1.923, 1.36, 1.923], [-3.846, 0.0, 1.923], [0.0, 0.0, 1.923], [-3.846, 4.08, 3.846], [0.0, 4.08, 3.846], [-1.923, 2.72, 3.846], [-5.77, 2.72, 3.846], [-1.923, 1.349, 5.75], [-5.764, 1.352, 5.777], [0.007, -0.006, 5.778], [-3.849, -0.016, 5.783], [-1.916, 2.712, 7.653], [-7.67, 4.053, 7.695], [-3.855, 4.06, 7.717], [-5.765, 2.686, 7.722], [-1.898, 1.299, 9.513], [-7.661, -0.021, 9.612], [-3.849, 0.01, 9.628], [-5.758, 1.375, 9.696], [-1.965, 2.611, 11.401], [-0.072, 4.091, 11.549], [-3.784, 4.092, 11.568], [-5.762, 2.71, 11.671], [-2.78, 1.132, 13.413], [-0.394, 2.496, 13.535], [-0.316, 5.26, 13.687], [-5.42, 1.745, 13.844], [-2.919, 3.766, 13.821], [-4.198, 5.46, 15.584], [-6.681, 3.643, 15.575], [-6.756, 0.854, 15.607], [-1.585, 4.534, 15.631], [-4.144, 2.755, 15.65], [-1.644, 1.766, 15.734], [-0.327, 2.697, 17.713], [-2.895, 0.893, 17.734], [-5.454, 4.521, 17.737], [-0.338, 5.438, 17.74], [-2.876, 3.601, 17.749], [-5.464, 1.798, 17.788], [-6.746, 3.616, 19.857], [-4.179, 5.41, 19.861], [-1.609, 1.793, 19.872], [-6.742, 0.887, 19.856], [-4.175, 2.701, 19.858], [-1.608, 4.513, 19.849], [-5.461, 1.792, 21.982], [-2.897, 3.606, 21.981], [-0.329, 5.414, 21.983], [-5.461, 4.511, 21.982], [-2.895, 0.881, 21.976], [-0.331, 2.698, 21.975], [-4.174, 5.409, 24.1], [-1.607, 1.791, 24.092], [-6.744, 3.614, 24.11], [-4.172, 2.696, 24.094], [-1.61, 4.511, 24.098], [-6.745, 0.884, 24.102]]}}, {"contact_face": "(111)", "contact_strains_percent": [2.4, 0.4], "area_angstrom2": 83.7, "formula": "Ru41Si99Ti35", "electron_barrier_eV": 0.48, "hole_barrier_eV": 0.64, "interface_energy_J_per_m2": 0.88, "depth_of_the_deepest_atom_whose_bonding_differs_from_the_bulks_angstrom": 3.9, "k_mesh": [4, 4, 1], "largest_force_eV_per_angstrom": 0.102, "relaxation_settled": true, "thickest_mixed_layer_angstrom": 1.8, "contact_atoms": 76, "contact_atoms_over_3.6_angstrom_from_the_semiconductors": 41, "structure_from_the_learned_potential": {"lattice_angstrom": [[-7.693, 0.0, 0.0], [-3.846, -10.879, 0.0], [-2.375, -3.116, 35.966]], "species": ["Ti", "Ti", "Ti", "Ti", "Ti", "Ru", "Ru", "Ru", "Ru", "Ru", "Si", "Ti", "Ti", "Ti", "Ti", "Ru", "Ru", "Ru", "Ru", "Ru", "Si", "Si", "Si", "Si", "Si", "Si", "Si", "Si", "Si", "Si", "Si", "Si", "Si", "Si", "Si", "Si", "Si", "Si", "Si", "Si", "Si", "Si", "Si", "Si", "Si", "Si", "Si", "Si", "Si", "Si", "Si", "Si", "Si", "Si", "Si", "Si", "Si", "Si", "Si", "Si", "Si", "Si", "Si", "Si", "Si", "Si", "Si", "Si", "Si", "Si", "Si", "Si", "Si", "Si", "Si", "Si", "Si", "Si", "Si", "Si", "Si", "Si", "Si", "Si", "Si", "Si", "Si", "Si", "Si", "Si", "Si", "Si", "Si", "Si", "Si", "Si", "Si", "Si", "Si", "Si", "Si", "Si", "Si", "Si", "Si", "Si", "Ti", "Si", "Ru", "Si", "Si", "Si", "Si", "Si", "Si", "Si", "Si", "Si", "Si", "Si", "Ru", "Ru", "Ru", "Ru", "Ru", "Ti", "Ti", "Ti", "Ti", "Ti", "Ru", "Ru", "Ru", "Ru", "Ru", "Ti", "Ti", "Ti", "Ti", "Ti", "Ru", "Ru", "Ru", "Ru", "Ru", "Ti", "Ti", "Ti", "Ti", "Ti", "Ru", "Ru", "Ru", "Ru", "Ru", "Ti", "Ti", "Ti", "Ti", "Ti", "Ru", "Ru", "Ru", "Ru", "Ru", "Ti", "Ti", "Ti", "Ti", "Ti", "Ru", "Ru", "Ru", "Ru", "Ru"], "cartesian_positions_angstrom": [[-5.145, -8.458, -14.636], [-9.005, -6.28, -14.57], [-5.158, -4.121, -14.575], [-1.312, -1.96, -14.637], [-9.026, -10.648, -14.629], [-6.45, -10.663, -13.877], [-6.4, -6.274, -13.694], [-2.607, -4.116, -13.74], [-10.279, -8.491, -13.72], [-6.456, -1.914, -13.702], [-3.908, -1.908, -13.264], [-7.684, -4.101, -12.673], [-7.746, -8.554, -12.776], [-3.843, -10.659, -12.741], [-3.9, -6.225, -12.588], [-1.504, -1.943, -12.139], [-5.144, -8.558, -12.044], [-8.904, -6.309, -12.012], [-4.994, -3.762, -11.962], [-8.797, -10.857, -11.997], [-6.456, -6.635, -11.343], [-6.341, -10.665, -11.579], [-10.33, -8.267, -11.355], [-2.487, -4.2, -11.322], [-6.842, -1.876, -11.254], [-3.681, -1.953, -10.903], [-4.571, -5.42, -10.106], [-5.404, -9.467, -9.733], [-6.294, -3.851, -9.754], [-8.041, -5.521, -9.731], [-7.569, -0.256, -9.528], [-9.653, -9.613, -9.562], [-2.408, -4.626, -8.997], [-7.634, -10.801, -9.54], [-3.931, -1.367, -7.666], [-3.635, -6.601, -7.849], [-5.588, -8.066, -7.809], [-7.589, -6.821, -7.79], [-7.796, -1.469, -7.583], [-9.53, -8.147, -7.705], [-5.865, -2.743, -7.697], [-2.071, -2.786, -7.587], [-9.631, -9.505, -5.778], [-5.744, -9.452, -5.832], [-5.758, -4.104, -5.781], [-1.916, -4.122, -5.694], [-7.67, -5.478, -5.81], [-3.835, -5.455, -5.777], [-3.846, 0.042, -5.77], [-0.027, 0.011, -5.757], [-7.693, -6.8, -3.846], [-3.846, -6.8, -3.846], [-3.846, -1.36, -3.846], [-7.693, -1.36, -3.846], [-5.77, -2.72, -3.846], [-1.923, -2.72, -3.846], [-5.77, -8.159, -3.846], [-9.616, -8.159, -3.846], [-5.77, -4.08, -1.923], [-1.923, -4.08, -1.923], [-5.77, -9.519, -1.923], [-9.616, -9.519, -1.923], [-3.846, 0.0, -1.923], [0.0, 0.0, -1.923], [-3.846, -5.44, -1.923], [-7.693, -5.44, -1.923], [-3.846, -1.36, 0.0], [-7.693, -1.36, 0.0], [-3.846, -6.8, 0.0], [-7.693, -6.8, 0.0], [-5.77, -8.159, 0.0], [-9.616, -8.159, 0.0], [-1.923, -2.72, 0.0], [-5.77, -2.72, 0.0], [-5.77, -9.519, 1.923], [-9.616, -9.519, 1.923], [-1.923, -4.08, 1.923], [-5.77, -4.08, 1.923], [-3.846, -5.44, 1.923], [-7.693, -5.44, 1.923], [0.0, 0.0, 1.923], [-3.846, 0.0, 1.923], [-3.846, -6.8, 3.846], [-7.693, -6.8, 3.846], [-7.693, -1.36, 3.846], [-3.846, -1.36, 3.846], [-1.923, -2.72, 3.846], [-5.77, -2.72, 3.846], [-9.616, -8.159, 3.846], [-5.77, -8.159, 3.846], [-1.948, -4.018, 5.8], [-5.779, -4.126, 5.758], [-9.596, -9.498, 5.783], [-5.759, -9.582, 5.743], [0.048, -0.009, 5.762], [-3.848, -0.008, 5.819], [-7.751, -5.401, 5.683], [-3.822, -5.421, 5.756], [-7.598, -1.423, 7.639], [-1.972, -2.606, 7.747], [-7.732, -6.745, 7.567], [-5.791, -8.018, 7.476], [-3.722, -0.96, 8.02], [-3.837, -6.792, 7.651], [-9.604, -8.206, 7.766], [-6.168, -10.636, 9.601], [-4.012, -3.397, 9.368], [-6.27, -3.332, 7.91], [-5.692, -1.453, 9.392], [-9.508, -9.853, 9.532], [-7.738, -0.237, 9.708], [-7.142, -5.167, 9.224], [-4.833, -5.895, 9.603], [-6.021, -8.331, 9.788], [-1.639, -3.07, 10.096], [-7.174, -2.789, 10.948], [-3.955, -0.749, 11.084], [-3.521, -9.124, 11.081], [-3.341, -5.056, 11.205], [-7.743, -7.293, 11.004], [-4.932, -2.914, 11.786], [-8.859, -9.337, 11.825], [-1.313, -0.882, 11.65], [-4.873, -7.264, 11.647], [-8.443, -4.987, 11.282], [-6.358, -0.666, 12.363], [-10.055, -7.141, 12.512], [-6.194, -5.072, 12.352], [-6.304, -9.463, 12.324], [-2.494, -2.923, 12.543], [-7.597, -2.9, 13.366], [-11.457, -9.443, 13.423], [-3.754, -0.694, 13.459], [-3.784, -5.078, 13.535], [-7.502, -7.199, 13.406], [-5.041, -2.872, 14.345], [-5.005, -7.254, 14.314], [-1.18, -0.709, 14.284], [-8.86, -9.411, 14.334], [-8.823, -5.05, 14.265], [-2.446, -2.889, 15.182], [-6.312, -0.71, 15.158], [-6.294, -9.411, 15.156], [-10.121, -7.236, 15.17], [-6.309, -5.056, 15.164], [-7.565, -7.234, 16.067], [-3.708, -5.061, 16.088], [-7.585, -2.88, 16.058], [-3.723, -0.701, 16.081], [-11.425, -9.422, 16.079], [-8.841, -5.062, 16.928], [-5.004, -2.878, 16.934], [-1.158, -0.703, 16.942], [-8.848, -9.414, 16.946], [-4.998, -7.244, 16.938], [-6.282, -9.41, 17.83], [-10.117, -7.246, 17.831], [-6.282, -5.063, 17.776], [-2.42, -2.876, 17.825], [-6.284, -0.698, 17.815], [-7.556, -7.24, 18.705], [-3.697, -5.067, 18.695], [-7.558, -2.879, 18.692], [-3.705, -0.7, 18.714], [-11.396, -9.41, 18.722], [-1.13, -0.694, 19.572], [-8.829, -9.404, 19.589], [-4.983, -7.259, 19.572], [-8.838, -5.065, 19.56], [-4.979, -2.869, 19.528], [-6.254, -9.41, 20.506], [-10.094, -7.235, 20.518], [-6.271, -5.068, 20.376], [-2.404, -2.879, 20.481], [-6.263, -0.697, 20.491]]}, "structure_relaxed_in_r2scan": {"lattice_angstrom": [[-7.693, 0.0, 0.0], [-3.846, -10.879, 0.0], [-2.145, -3.197, 36.033]], "species": ["Ti", "Ti", "Ti", "Ti", "Ti", "Ru", "Ru", "Ru", "Ru", "Ru", "Si", "Ti", "Ti", "Ti", "Ti", "Ru", "Ru", "Ru", "Ru", "Ru", "Si", "Si", "Si", "Si", "Si", "Si", "Si", "Si", "Si", "Si", "Si", "Si", "Si", "Si", "Si", "Si", "Si", "Si", "Si", "Si", "Si", "Si", "Si", "Si", "Si", "Si", "Si", "Si", "Si", "Si", "Si", "Si", "Si", "Si", "Si", "Si", "Si", "Si", "Si", "Si", "Si", "Si", "Si", "Si", "Si", "Si", "Si", "Si", "Si", "Si", "Si", "Si", "Si", "Si", "Si", "Si", "Si", "Si", "Si", "Si", "Si", "Si", "Si", "Si", "Si", "Si", "Si", "Si", "Si", "Si", "Si", "Si", "Si", "Si", "Si", "Si", "Si", "Si", "Si", "Si", "Si", "Si", "Si", "Si", "Si", "Si", "Ti", "Si", "Ru", "Si", "Si", "Si", "Si", "Si", "Si", "Si", "Si", "Si", "Si", "Si", "Ru", "Ru", "Ru", "Ru", "Ru", "Ti", "Ti", "Ti", "Ti", "Ti", "Ru", "Ru", "Ru", "Ru", "Ru", "Ti", "Ti", "Ti", "Ti", "Ti", "Ru", "Ru", "Ru", "Ru", "Ru", "Ti", "Ti", "Ti", "Ti", "Ti", "Ru", "Ru", "Ru", "Ru", "Ru", "Ti", "Ti", "Ti", "Ti", "Ti", "Ru", "Ru", "Ru", "Ru", "Ru", "Ti", "Ti", "Ti", "Ti", "Ti", "Ru", "Ru", "Ru", "Ru", "Ru"], "cartesian_positions_angstrom": [[-5.397, -8.393, -14.782], [-9.278, -6.23, -14.707], [-5.402, -4.067, -14.672], [-1.572, -1.915, -14.756], [-9.274, -10.587, -14.759], [-6.682, -10.619, -13.999], [-6.662, -6.25, -13.843], [-2.875, -4.056, -13.86], [-10.547, -8.395, -13.865], [-6.71, -1.85, -13.872], [-4.152, -1.816, -13.381], [-7.92, -4.058, -12.84], [-8.012, -8.526, -12.933], [-4.059, -10.589, -12.949], [-4.158, -6.194, -12.692], [-1.739, -1.905, -12.232], [-5.35, -8.507, -12.121], [-9.171, -6.261, -12.106], [-5.24, -3.519, -11.986], [-8.986, -10.806, -12.079], [-6.757, -6.648, -11.513], [-6.523, -10.576, -11.69], [-10.54, -8.304, -11.464], [-2.696, -4.146, -11.45], [-7.085, -1.788, -11.381], [-3.885, -1.811, -11.016], [-4.622, -5.27, -10.326], [-5.449, -9.488, -9.817], [-6.36, -3.822, -9.766], [-8.077, -5.509, -9.78], [-7.6, -0.274, -9.536], [-9.755, -9.537, -9.6], [-2.555, -4.734, -9.041], [-7.724, -10.79, -9.564], [-3.963, -1.355, -7.673], [-3.581, -6.641, -7.764], [-5.584, -8.06, -7.868], [-7.606, -6.819, -7.82], [-7.862, -1.485, -7.588], [-9.512, -8.182, -7.68], [-5.905, -2.731, -7.702], [-2.128, -2.833, -7.648], [-9.624, -9.542, -5.768], [-5.744, -9.436, -5.854], [-5.778, -4.101, -5.784], [-1.937, -4.11, -5.708], [-7.689, -5.484, -5.828], [-3.847, -5.452, -5.749], [-3.829, 0.029, -5.77], [-0.049, -0.0, -5.767], [-7.693, -6.8, -3.846], [-3.846, -6.8, -3.846], [-3.846, -1.36, -3.846], [-7.693, -1.36, -3.846], [-5.77, -2.72, -3.846], [-1.923, -2.72, -3.846], [-5.77, -8.159, -3.846], [-9.616, -8.159, -3.846], [-5.77, -4.08, -1.923], [-1.923, -4.08, -1.923], [-5.77, -9.519, -1.923], [-9.616, -9.519, -1.923], [-3.846, 0.0, -1.923], [0.0, 0.0, -1.923], [-3.846, -5.44, -1.923], [-7.693, -5.44, -1.923], [-3.846, -1.36, 0.0], [-7.693, -1.36, 0.0], [-3.846, -6.8, 0.0], [-7.693, -6.8, 0.0], [-5.77, -8.159, 0.0], [-9.616, -8.159, 0.0], [-1.923, -2.72, 0.0], [-5.77, -2.72, 0.0], [-5.77, -9.519, 1.923], [-9.616, -9.519, 1.923], [-1.923, -4.08, 1.923], [-5.77, -4.08, 1.923], [-3.846, -5.44, 1.923], [-7.693, -5.44, 1.923], [0.0, 0.0, 1.923], [-3.846, 0.0, 1.923], [-3.846, -6.8, 3.846], [-7.693, -6.8, 3.846], [-7.693, -1.36, 3.846], [-3.846, -1.36, 3.846], [-1.923, -2.72, 3.846], [-5.77, -2.72, 3.846], [-9.616, -8.159, 3.846], [-5.77, -8.159, 3.846], [-1.968, -4.016, 5.806], [-5.795, -4.114, 5.784], [-9.587, -9.495, 5.779], [-5.757, -9.593, 5.741], [0.064, -0.012, 5.76], [-3.842, -0.022, 5.816], [-7.768, -5.397, 5.687], [-3.839, -5.424, 5.753], [-7.532, -1.461, 7.599], [-1.934, -2.575, 7.743], [-7.756, -6.759, 7.557], [-5.811, -8.035, 7.468], [-3.712, -0.965, 8.007], [-3.857, -6.804, 7.637], [-9.614, -8.219, 7.77], [-6.121, -10.619, 9.519], [-3.982, -3.393, 9.431], [-6.255, -3.399, 7.987], [-5.685, -1.435, 9.348], [-9.496, -9.871, 9.548], [-7.708, -0.236, 9.689], [-7.245, -5.221, 9.267], [-4.935, -5.903, 9.552], [-6.062, -8.303, 9.806], [-1.587, -3.053, 10.054], [-7.167, -2.795, 10.955], [-3.973, -0.778, 11.076], [-3.512, -9.156, 11.107], [-3.494, -5.171, 11.186], [-7.806, -7.346, 11.008], [-4.954, -2.976, 11.792], [-8.863, -9.394, 11.825], [-1.359, -0.911, 11.591], [-4.83, -7.274, 11.639], [-8.578, -5.03, 11.356], [-6.381, -0.676, 12.434], [-10.068, -7.201, 12.538], [-6.25, -5.104, 12.376], [-6.324, -9.493, 12.345], [-2.514, -2.95, 12.5], [-7.584, -2.9, 13.373], [-11.461, -9.44, 13.457], [-3.762, -0.724, 13.462], [-3.735, -5.092, 13.523], [-7.53, -7.246, 13.423], [-5.044, -2.896, 14.332], [-5.035, -7.276, 14.311], [-1.2, -0.728, 14.286], [-8.853, -9.437, 14.376], [-8.819, -5.071, 14.294], [-2.45, -2.911, 15.15], [-6.316, -0.726, 15.138], [-6.303, -9.437, 15.14], [-10.129, -7.258, 15.162], [-6.294, -5.081, 15.129], [-7.572, -7.258, 16.064], [-3.722, -5.088, 16.072], [-7.591, -2.893, 16.031], [-3.726, -0.731, 16.062], [-11.438, -9.437, 16.065], [-8.853, -5.082, 16.905], [-5.012, -2.903, 16.913], [-1.17, -0.723, 16.916], [-8.861, -9.435, 16.938], [-5.013, -7.261, 16.92], [-6.297, -9.431, 17.809], [-10.132, -7.263, 17.81], [-6.297, -5.083, 17.749], [-2.432, -2.905, 17.789], [-6.298, -0.723, 17.79], [-7.574, -7.26, 18.683], [-3.718, -5.091, 18.665], [-7.572, -2.9, 18.657], [-3.721, -0.723, 18.678], [-11.412, -9.43, 18.696], [-1.147, -0.716, 19.537], [-8.849, -9.421, 19.559], [-5.006, -7.281, 19.539], [-8.862, -5.089, 19.539], [-4.994, -2.894, 19.485], [-6.285, -9.425, 20.471], [-10.121, -7.268, 20.497], [-6.286, -5.088, 20.335], [-2.43, -2.897, 20.433], [-6.287, -0.724, 20.453]]}}, {"contact_face": "(210)", "contact_strains_percent": [2.4, -2.8], "area_angstrom2": 62.8, "formula": "Ru27Si73Ti28", "electron_barrier_eV": 0.32, "hole_barrier_eV": 0.8, "interface_energy_J_per_m2": 0.88, "depth_of_the_deepest_atom_whose_bonding_differs_from_the_bulks_angstrom": 3.9, "k_mesh": [4, 4, 1], "largest_force_eV_per_angstrom": 0.096, "relaxation_settled": true, "thickest_mixed_layer_angstrom": 2.0, "contact_atoms": 55, "contact_atoms_over_3.6_angstrom_from_the_semiconductors": 27, "structure_from_the_learned_potential": {"lattice_angstrom": [[3.846, 5.44, 0.0], [-7.693, 5.44, 0.0], [-1.06, -0.027, 34.829]], "species": ["Ru", "Ru", "Ru", "Ti", "Ti", "Ti", "Ru", "Ru", "Ru", "Ti", "Ti", "Ti", "Ru", "Ru", "Ru", "Si", "Si", "Si", "Si", "Si", "Si", "Ti", "Si", "Si", "Si", "Ti", "Si", "Si", "Si", "Si", "Si", "Si", "Si", "Si", "Si", "Si", "Si", "Si", "Si", "Si", "Si", "Si", "Si", "Si", "Si", "Si", "Si", "Si", "Si", "Si", "Si", "Si", "Si", "Si", "Si", "Si", "Si", "Si", "Si", "Si", "Si", "Si", "Si", "Si", "Si", "Si", "Si", "Si", "Si", "Si", "Si", "Si", "Si", "Si", "Si", "Si", "Si", "Si", "Si", "Si", "Si", "Si", "Si", "Si", "Ti", "Si", "Si", "Ti", "Si", "Si", "Si", "Si", "Ru", "Ru", "Ru", "Ti", "Ti", "Ti", "Ru", "Ru", "Ru", "Ti", "Ti", "Ti", "Ru", "Ru", "Ru", "Ti", "Ti", "Ti", "Ru", "Ru", "Ru", "Ti", "Ti", "Ti", "Ru", "Ru", "Ru", "Ti", "Ti", "Ti", "Ru", "Ru", "Ru", "Ti", "Ti", "Ti"], "cartesian_positions_angstrom": [[1.368, 3.816, -14.439], [-1.221, 5.634, -14.416], [-3.764, 7.434, -14.411], [1.224, 6.342, -13.84], [-3.916, 9.941, -13.833], [-1.349, 8.126, -13.81], [-5.329, 5.237, -13.113], [-0.19, 1.634, -13.092], [-2.785, 3.422, -13.04], [-0.301, 4.227, -12.388], [-2.939, 5.928, -12.249], [-5.455, 7.75, -12.202], [2.195, 4.972, -11.767], [-2.899, 8.531, -11.71], [-0.497, 6.728, -11.613], [-6.957, 5.517, -11.322], [-2.006, 1.922, -11.331], [-4.435, 3.83, -11.291], [0.17, 2.621, -10.629], [-4.492, 9.075, -10.026], [0.608, 5.422, -9.836], [-1.738, 4.108, -9.923], [-2.138, 7.073, -9.852], [-3.944, 5.41, -9.534], [-5.817, 6.831, -9.542], [-0.813, 0.765, -9.184], [0.034, 4.173, -7.768], [-1.938, 8.146, -7.74], [-3.881, 9.499, -7.691], [-3.808, 4.017, -7.672], [-1.871, 2.668, -7.727], [1.879, 2.701, -7.572], [-1.918, 6.812, -5.795], [-5.774, 6.743, -5.718], [-1.92, 1.381, -5.765], [-3.819, 5.426, -5.771], [-0.02, 0.009, -5.761], [0.005, 5.466, -5.795], [-3.846, 4.08, -3.846], [-3.846, 9.519, -3.846], [0.0, 4.08, -3.846], [-1.923, 8.159, -3.846], [1.923, 2.72, -3.846], [-1.923, 2.72, -3.846], [-1.923, 6.8, -1.923], [-5.77, 6.8, -1.923], [-1.923, 1.36, -1.923], [-3.846, 5.44, -1.923], [0.0, 0.0, -1.923], [0.0, 5.44, -1.923], [-3.846, 4.08, 0.0], [-3.846, 9.519, 0.0], [0.0, 4.08, 0.0], [-1.923, 8.159, 0.0], [1.923, 2.72, 0.0], [-1.923, 2.72, 0.0], [-1.923, 6.8, 1.923], [-5.77, 6.8, 1.923], [-1.923, 1.36, 1.923], [-3.846, 5.44, 1.923], [0.0, 0.0, 1.923], [0.0, 5.44, 1.923], [-3.846, 4.08, 3.846], [-3.846, 9.519, 3.846], [0.0, 4.08, 3.846], [-1.923, 8.159, 3.846], [1.923, 2.72, 3.846], [-1.923, 2.72, 3.846], [-1.952, 6.771, 5.742], [-5.752, 6.816, 5.784], [-1.919, 1.317, 5.737], [-3.87, 5.422, 5.782], [0.025, 0.002, 5.812], [-0.019, 5.446, 5.744], [-0.046, 3.955, 7.561], [-1.967, 8.187, 7.6], [-5.74, 8.206, 7.689], [-1.989, 2.664, 7.647], [-3.876, 4.098, 7.745], [-3.845, 9.637, 7.828], [-0.128, 5.377, 9.376], [-1.801, 6.93, 9.627], [1.803, 6.614, 9.507], [-5.908, 7.051, 9.703], [-5.543, 4.105, 9.772], [-3.872, 5.883, 9.98], [-7.744, 5.476, 10.02], [-0.495, 2.971, 10.386], [-3.124, 3.474, 10.461], [2.043, 3.368, 11.616], [-0.559, 5.278, 11.751], [-3.203, 7.202, 11.814], [-0.862, 7.766, 11.892], [1.889, 6.047, 11.985], [-3.354, 9.623, 12.005], [-4.562, 4.995, 12.502], [0.517, 1.316, 12.611], [-2.05, 3.163, 12.729], [0.399, 3.862, 13.408], [-2.2, 5.7, 13.502], [-4.794, 7.515, 13.529], [0.249, 6.439, 14.094], [-2.308, 8.272, 14.134], [2.795, 4.628, 14.101], [-3.76, 3.492, 14.747], [-6.319, 5.306, 14.754], [-1.172, 1.683, 14.773], [-1.318, 4.212, 15.521], [-3.901, 6.007, 15.508], [1.234, 2.385, 15.514], [1.112, 4.933, 16.182], [-1.451, 6.752, 16.211], [-4.017, 8.561, 16.213], [-2.877, 2.016, 16.881], [-5.447, 3.829, 16.898], [-0.307, 0.199, 16.888], [-0.441, 2.737, 17.584], [-3.01, 4.546, 17.583], [-5.574, 6.359, 17.589], [-0.576, 5.266, 18.265], [-3.149, 7.082, 18.268], [1.989, 3.45, 18.262], [1.854, 5.982, 18.966], [-0.713, 7.796, 18.99], [-3.278, 9.604, 18.976], [-2.117, 3.084, 19.644], [-4.692, 4.899, 19.666], [0.449, 1.282, 19.67]]}, "structure_relaxed_in_r2scan": {"lattice_angstrom": [[3.846, 5.44, 0.0], [-7.693, 5.44, 0.0], [-1.042, -0.027, 34.764]], "species": ["Ru", "Ru", "Ru", "Ti", "Ti", "Ti", "Ru", "Ru", "Ru", "Ti", "Ti", "Ti", "Ru", "Ru", "Ru", "Si", "Si", "Si", "Si", "Si", "Si", "Ti", "Si", "Si", "Si", "Ti", "Si", "Si", "Si", "Si", "Si", "Si", "Si", "Si", "Si", "Si", "Si", "Si", "Si", "Si", "Si", "Si", "Si", "Si", "Si", "Si", "Si", "Si", "Si", "Si", "Si", "Si", "Si", "Si", "Si", "Si", "Si", "Si", "Si", "Si", "Si", "Si", "Si", "Si", "Si", "Si", "Si", "Si", "Si", "Si", "Si", "Si", "Si", "Si", "Si", "Si", "Si", "Si", "Si", "Si", "Si", "Si", "Si", "Si", "Ti", "Si", "Si", "Ti", "Si", "Si", "Si", "Si", "Ru", "Ru", "Ru", "Ti", "Ti", "Ti", "Ru", "Ru", "Ru", "Ti", "Ti", "Ti", "Ru", "Ru", "Ru", "Ti", "Ti", "Ti", "Ru", "Ru", "Ru", "Ti", "Ti", "Ti", "Ru", "Ru", "Ru", "Ti", "Ti", "Ti", "Ru", "Ru", "Ru", "Ti", "Ti", "Ti"], "cartesian_positions_angstrom": [[1.325, 3.787, -14.414], [-1.253, 5.62, -14.434], [-3.792, 7.419, -14.379], [1.203, 6.35, -13.823], [-3.968, 9.919, -13.736], [-1.344, 8.147, -13.796], [-5.323, 5.256, -13.059], [-0.21, 1.612, -13.008], [-2.779, 3.433, -13.058], [-0.379, 4.243, -12.446], [-2.951, 5.934, -12.286], [-5.432, 7.786, -12.202], [1.955, 5.037, -11.672], [-2.741, 8.437, -11.653], [-0.485, 6.673, -11.587], [-7.022, 5.428, -11.321], [-2.028, 1.984, -11.293], [-4.372, 3.772, -11.254], [0.218, 2.741, -10.632], [-4.423, 9.105, -10.123], [0.489, 5.487, -9.724], [-1.819, 4.088, -9.891], [-2.097, 6.991, -9.824], [-3.982, 5.426, -9.527], [-5.855, 6.858, -9.564], [-0.837, 0.769, -9.277], [0.007, 4.175, -7.74], [-1.95, 8.122, -7.743], [-3.889, 9.497, -7.719], [-3.815, 4.0, -7.668], [-1.876, 2.633, -7.734], [1.876, 2.72, -7.574], [-1.928, 6.809, -5.784], [-5.772, 6.756, -5.725], [-1.905, 1.365, -5.756], [-3.828, 5.416, -5.774], [0.001, -0.008, -5.772], [0.002, 5.474, -5.78], [-3.846, 4.08, -3.846], [-3.846, 9.519, -3.846], [0.0, 4.08, -3.846], [-1.923, 8.159, -3.846], [1.923, 2.72, -3.846], [-1.923, 2.72, -3.846], [-1.923, 6.8, -1.923], [-5.77, 6.8, -1.923], [-1.923, 1.36, -1.923], [-3.846, 5.44, -1.923], [0.0, 0.0, -1.923], [0.0, 5.44, -1.923], [-3.846, 4.08, 0.0], [-3.846, 9.519, 0.0], [0.0, 4.08, 0.0], [-1.923, 8.159, 0.0], [1.923, 2.72, 0.0], [-1.923, 2.72, 0.0], [-1.923, 6.8, 1.923], [-5.77, 6.8, 1.923], [-1.923, 1.36, 1.923], [-3.846, 5.44, 1.923], [0.0, 0.0, 1.923], [0.0, 5.44, 1.923], [-3.846, 4.08, 3.846], [-3.846, 9.519, 3.846], [0.0, 4.08, 3.846], [-1.923, 8.159, 3.846], [1.923, 2.72, 3.846], [-1.923, 2.72, 3.846], [-1.95, 6.772, 5.755], [-5.738, 6.813, 5.766], [-1.906, 1.334, 5.715], [-3.87, 5.412, 5.789], [0.032, 0.003, 5.818], [-0.002, 5.457, 5.748], [0.012, 3.967, 7.562], [-1.967, 8.204, 7.609], [-5.698, 8.183, 7.68], [-1.973, 2.724, 7.575], [-3.88, 4.133, 7.771], [-3.852, 9.679, 7.867], [-0.041, 5.358, 9.424], [-1.735, 6.903, 9.65], [1.838, 6.667, 9.392], [-5.868, 7.066, 9.72], [-5.587, 4.099, 9.807], [-3.819, 5.817, 9.939], [-7.731, 5.571, 10.146], [-0.474, 2.904, 10.472], [-3.153, 3.37, 10.488], [2.047, 3.346, 11.633], [-0.564, 5.235, 11.782], [-3.251, 7.188, 11.786], [-0.903, 7.692, 11.947], [1.912, 5.897, 12.0], [-3.353, 9.588, 12.034], [-4.574, 4.986, 12.53], [0.522, 1.276, 12.676], [-2.092, 3.143, 12.764], [0.372, 3.804, 13.446], [-2.242, 5.645, 13.502], [-4.813, 7.476, 13.547], [0.235, 6.401, 14.111], [-2.325, 8.231, 14.149], [2.774, 4.591, 14.121], [-3.771, 3.469, 14.774], [-6.325, 5.284, 14.793], [-1.19, 1.652, 14.787], [-1.337, 4.184, 15.529], [-3.913, 5.982, 15.532], [1.222, 2.362, 15.543], [1.094, 4.908, 16.192], [-1.465, 6.728, 16.196], [-4.033, 8.539, 16.22], [-2.892, 1.989, 16.863], [-5.463, 3.81, 16.873], [-0.325, 0.17, 16.881], [-0.454, 2.709, 17.576], [-3.023, 4.526, 17.568], [-5.59, 6.346, 17.591], [-0.584, 5.251, 18.24], [-3.155, 7.076, 18.255], [1.977, 3.431, 18.279], [1.845, 5.958, 18.964], [-0.721, 7.78, 18.943], [-3.291, 9.593, 18.966], [-2.118, 3.065, 19.582], [-4.7, 4.896, 19.603], [0.431, 1.249, 19.657]]}}], "notes_on_the_results": {"notes": ["in 3 of its 4 cells the two crystals have mixed, so the interface isn't abrupt: the barrier there is that of the mixed layer found, and not of the contact's own crystal and face, and the interface energy includes the heat of that reaction, as far as this thin cell and short search let it go", "the search could add or remove atoms at the chemical potentials given, as if from a reservoir, and the interface energy includes what that gained; had the two crystals been their only source, with pure elements left over, the same cells would give 1.03 J/m², or less if those elements reacted in turn"]}, "run_times": ["structure search with the learned potential PET-MAD, 5 runs (100 to 195 atoms): 474 to 965 s each on 16 vCPUs (AMD EPYC, Intel Xeon).", "r²SCAN relaxation in our DFT code, 4 runs (100 to 195 atoms): 77 to 1,175 s each on 16 vCPUs (AMD EPYC, Intel Xeon).", "r²SCAN single point in our DFT code (195 atoms): 551 s on 60 vCPUs (Intel Xeon).", "r²SCAN single point in our DFT code, 3 runs (100 to 175 atoms): 122 to 326 s each on 16 vCPUs (AMD EPYC)."]}